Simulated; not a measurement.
{"property": "core-level binding energies and their shifts (XPS)", "surface": "bare monoclinic ZrO₂(-111)", "species": "Ru(EtCp)2 (bis(ethylcyclopentadienyl)ruthenium), adsorbed whole. 1 of its C is bonded to 1 Zr of the surface.", "structure_from": "r²SCAN+rVV10 in our DFT code relaxed it, after a search with a learned potential. It's the lowest structure found in which the adsorbate stays whole, and its reactions, which may lead lower, weren't searched for. In that functional it lies at -1.24 eV from the clean slab and the free adsorbate.", "series": ["Core levels after adsorption of compounds of Ru on bare monoclinic ZrO₂(-111), changing the ligands", "Core levels after adsorption of Ru(EtCp)2 on bare oxides, changing the oxide", "Core levels after adsorption of Ru(EtCp)2 on monoclinic ZrO₂(-111), changing how the surface is ended"], "slab": "The slab was cut from the bulk crystal, with 3 trilayers, of which the lowest is held. Its back is bare and relaxed. Here its cell has 72 O, 36 Zr, Ru, 14 C and 18 H in all, on 1.33 nm², which makes 0.75 of the added species per nm².", "definition": "A binding energy is the energy that takes one electron out of that atom's core shell, with the other electrons relaxed and the nuclei held, as in the main line of an X-ray photoelectron spectrum (XPS). It counts from the clean face's vacuum level, with the substrate's own lines held where they are on the clean face, as spectra are aligned in practice. A measured spectrum counts from the sample's Fermi level, and so lies several eV lower, so it's the distances between the lines here, the substrate's included, that compare with one. A shift is this line less the other, so that a positive one is a higher binding energy. Its initial-state part is the change in the depth of the shell's Kohn–Sham level without a hole, and its final-state part is the rest, which is negative where the hole is better screened. Satellites, multiplets and vibrations are left out.", "method": "Plane-wave PAW DFT in VASP 6.6.1, in r²SCAN, HSE06 and PBEsol, all on that one structure, with a cutoff of 450 eV, real-space projectors, Gaussian smearing of 0.05 eV, the Γ point, and the Coulomb kernel cut off across the vacuum. The PAW files are O, Zr_sv, Ru, C and H. Each energy is the difference of two self-consistent total energies, with and without the hole (ΔSCF). The hole is spherical and has no spin, and the rest of the core is frozen. The runs have no spin. The electron leaves the slab. Our own classical correction turns the thin slab, with a hole in every cell, into a thick solid with one hole. It treats the hole as a charge in a layered dielectric (after Komsa and Pasquarello, Phys. Rev. Lett. 110, 095505, 2013), whose permittivity is the slab's own answer to a field in r²SCAN. With a hole the bands' fillings are held, with few or no empty bands, so VASP's warnings of too few bands and of their order are expected. The energy is minimised until a step gains under 3 meV, or for at most 16 steps (twice, if those still gain over 30), in PBEsol from the ground state's orbitals, and then in each other functional from the last one's. That aims at the state which grows out of the ground state, though where the hole pulls an empty level down, electrons can drift into it. Charges are Bader's, from critic2, and count the hole's own. They're only a rough guide to a shift, since a hole makes its atom's basin swell, and the border between two atoms of one element moves easily. So a species' gain of Bader electrons overstates what the hole draws from the slab, most of all where its atom is bonded to the surface. A bond here is a distance within about 0.4 Å of the sum of two covalent radii.", "scale": "The calculation gives only differences, so each functional is made to match one measured line of each element, which no shift depends on: Ru 3d5/2 at 280 eV from the Fermi level in ruthenium (as given by the X-Ray Data Booklet), with HSE06 made to match r²SCAN on RuCp2 gas instead; C 1s at 290.84 eV in CH4 gas (as given by Wang and Chong, 2025); Zr 3d5/2 at 178.8 eV from the Fermi level in zirconium (as given by the X-Ray Data Booklet), with HSE06 made to match r²SCAN on ZrCl4 gas instead; O 1s at 539.9 eV in H2O gas (as given by Ozaki et al., 2016). ", "known_errors": "Our lab check was on OH, water and small molecules on oxides, half of them on TiO₂. r²SCAN missed 14 measured shifts between two lines of one element in one sample by 0.30 eV on average, or 11% of their mean size (HSE06 by 0.31 eV and PBEsol by 0.29 eV), and by 1.1 at most, and had the right sign in 14 of the 14 of 0.2 eV or more. It missed 4 distances between lines of unlike elements by 0.34 eV on average, or 0.16% (HSE06 by 0.26 eV and PBEsol by 0.53 eV), and by 0.5 at most. That met our own marks. It had no case like this one, with such a species on this sort of substrate, so these values' errors may be larger. A transition metal's own line in a compound is less sure: r²SCAN missed 6 measured shifts of Ti, Cr, Fe and Co between gases by 0.45 eV on average, or 18% (HSE06 by 0.30 eV). The scale of Ru and Zr is set in a metallic crystal, and carries over to other materials less well. On such scales r²SCAN's binding energies of gases were off from measurements by -0.1 to +0.1 eV for Sn, -1.2 to -0.3 eV for Ti, -1.1 to -0.3 eV for Cr, +0.3 to +0.4 eV for Fe and +0.2 to +0.9 eV for Co (at most 0.3%), and no other element was tested. A distance between such a line and another element's has that error too, and shifts between like compounds should be surer. On the molecules by which we chose the PAW files, r²SCAN's shifts differed on average from those of all-electron PySCF, whose whole core relaxes, by 0.34 eV for Ru (5%; 3 molecules; 0.07 eV in the final-state part alone), 0.05 eV for C (1%; 10 molecules; 0.03 eV in the final-state part alone), 0.05 eV for Zr (2%; 4 molecules; 0.05 eV in the final-state part alone) and 0.03 eV for O (2%; 8 molecules; 0.05 eV in the final-state part alone). In tests on a few insulators and semiconductors, a line moved by 0.03 eV on average and 0.16 at most with the holes twice as far apart, at the same coverage (21 holes, in PBEsol); by 0.03 eV on average and 0.10 at most with a thicker slab (9 holes, in PBEsol); by 0.01 eV on average and 0.08 at most with a finer k-mesh (15 holes, in PBEsol); by 0.03 eV on average and 0.13 at most with a cutoff of 600 eV and exact projectors (9 holes, in r²SCAN). Between our thin slabs of one compound, the distance of the substrate's own lines from each other varies by up to about 0.4 eV (0.7 in SrTiO₃). No shift of a surface species from a free molecule was checked against measurements, and such a one also has the error of the face's vacuum level. The lines are for this coverage, and include the field of the species in the other cells. In three PBEsol tests outside metals, a quarter of the coverage moved a line by 0.14 to 0.37 eV, or 14 to 27% of the species' change to the vacuum level. A line also depends on its structure: bonds 0.02 Å shorter moved one molecule's Hf 4f by 0.22 eV.", "substrate": {"about": "Its own lines are of a hole on one atom near the clean slab's middle, which is only 4 Å under its outermost atoms, moved by their initial-state shifts to the mean of that element's atoms there.", "binding_energy_eV": {"Zr 3d5/2": {"r²SCAN": 186.73, "HSE06": 186.76, "PBEsol": 186.43}, "O 1s": {"r²SCAN": 535.15, "HSE06": 535.18, "PBEsol": 535.34}}, "standard_deviation_of_those_atoms'_levels_in_r²SCAN_eV": {"Zr": 0.09, "O": 0.29}, "electronic_permittivity_in_the_slab's_middle_in_r²SCAN": 4.9, "change_of_the_vacuum_level_from_the_clean_face's_in_r²SCAN_eV": -0.74}, "lines": [{"line": "Ru 3d5/2", "atom": "Ru1", "which_is": "Ru in Ru(EtCp)2, bonded to 10 C", "atoms_like_it_with_itself": 1, "bond_lengths_ang": {"C": "2.15 to 2.21"}, "height_over_the_clean_face's_outermost_heavy_atom_ang": 3.5, "binding_energy_eV": {"r²SCAN": 285.59, "HSE06": 285.6, "PBEsol": 285.47}, "shifts": [{"from": "free Ru(EtCp)2's Ru bonded to 10 C", "eV": {"r²SCAN": 0.1, "HSE06": 0.11, "PBEsol": 0.04}, "initial-state_part_in_r²SCAN_eV": 1.02, "final-state_part_in_r²SCAN_eV": -0.92}], "in_r²SCAN": {"bader_charge_without_and_with_the_hole_e": [0.59, 0.36], "species'_gain_of_bader_electrons_with_the_hole": 0.1, "correction_for_the_hole's_images_already_included_eV": 2.93}}, {"line": "C 1s", "atom": "C2", "which_is": "C in Ru(EtCp)2, bonded to H, 2 C and Ru, and to Zr of the surface", "atoms_like_it_with_itself": 1, "bond_lengths_ang": {"H": [1.08], "C": [1.44, 1.44], "Ru": [2.15], "surface Zr": [2.8]}, "height_over_the_clean_face's_outermost_heavy_atom_ang": 1.4, "binding_energy_eV": {"r²SCAN": 289.83, "HSE06": 289.92, "PBEsol": 289.91}, "shifts": [{"from": "free Ru(EtCp)2's C bonded to H, 2 C and Ru (the one at 289.88 eV in r²SCAN, 1.43, 1.43 and 2.18 Å from its heavy neighbours)", "eV": {"r²SCAN": -0.05, "HSE06": -0.04, "PBEsol": -0.1}, "initial-state_part_in_r²SCAN_eV": 1.03, "final-state_part_in_r²SCAN_eV": -1.08}], "in_r²SCAN": {"bader_charge_without_and_with_the_hole_e": [-0.25, -1.28], "species'_gain_of_bader_electrons_with_the_hole": 0.11, "correction_for_the_hole's_images_already_included_eV": 2.83}}, {"line": "C 1s", "atom": "C3", "which_is": "C in Ru(EtCp)2, bonded to H, 2 C and Ru", "atoms_like_it_with_itself": 7, "bond_lengths_ang": {"H": [1.08], "C": [1.43, 1.43], "Ru": [2.18]}, "height_over_the_clean_face's_outermost_heavy_atom_ang": 5.7, "binding_energy_eV": {"r²SCAN": 289.99, "HSE06": 290.08, "PBEsol": 290.06}, "shifts": [{"from": "free Ru(EtCp)2's C bonded to H, 2 C and Ru (the one at 289.87 eV in r²SCAN, 1.43, 1.43 and 2.18 Å from its heavy neighbours)", "eV": {"r²SCAN": 0.12, "HSE06": 0.12, "PBEsol": 0.06}, "initial-state_part_in_r²SCAN_eV": 0.95, "final-state_part_in_r²SCAN_eV": -0.83}], "in_r²SCAN": {"bader_charge_without_and_with_the_hole_e": [-0.1, -1.21], "species'_gain_of_bader_electrons_with_the_hole": 0.09, "range_of_the_like_atoms'_initial-state_shifts_from_this_one_eV": [-0.06, 0.12], "correction_for_the_hole's_images_already_included_eV": 3.05}}, {"line": "C 1s", "atom": "C4", "which_is": "C in Ru(EtCp)2, bonded to 3 C and Ru", "atoms_like_it_with_itself": 2, "bond_lengths_ang": {"C": [1.43, 1.43, 1.5], "Ru": [2.17]}, "height_over_the_clean_face's_outermost_heavy_atom_ang": 4.6, "binding_energy_eV": {"r²SCAN": 290.11, "HSE06": 290.21, "PBEsol": 290.22}, "shifts": [{"from": "free Ru(EtCp)2's C bonded to 3 C and Ru", "eV": {"r²SCAN": 0.15, "HSE06": 0.15, "PBEsol": 0.1}, "initial-state_part_in_r²SCAN_eV": 0.96, "final-state_part_in_r²SCAN_eV": -0.81}], "in_r²SCAN": {"bader_charge_without_and_with_the_hole_e": [-0.07, -1.17], "species'_gain_of_bader_electrons_with_the_hole": 0.09, "correction_for_the_hole's_images_already_included_eV": 2.99}}, {"line": "C 1s", "atom": "C5", "which_is": "C in Ru(EtCp)2, bonded to 3 H and C", "atoms_like_it_with_itself": 2, "bond_lengths_ang": {"H": [1.09, 1.09, 1.09], "C": [1.53]}, "height_over_the_clean_face's_outermost_heavy_atom_ang": 2.7, "binding_energy_eV": {"r²SCAN": 290.03, "HSE06": 290.05, "PBEsol": 289.99}, "shifts": [{"from": "free Ru(EtCp)2's C bonded to 3 H and C", "eV": {"r²SCAN": -0.24, "HSE06": -0.24, "PBEsol": -0.3}, "initial-state_part_in_r²SCAN_eV": 0.78, "final-state_part_in_r²SCAN_eV": -1.02}], "in_r²SCAN": {"bader_charge_without_and_with_the_hole_e": [0.01, -1.11], "species'_gain_of_bader_electrons_with_the_hole": 0.07, "range_of_the_like_atoms'_initial-state_shifts_from_this_one_eV": [0.0, 0.2], "correction_for_the_hole's_images_already_included_eV": 2.86}}, {"line": "C 1s", "atom": "C6", "which_is": "C in Ru(EtCp)2, bonded to 2 H and 2 C", "atoms_like_it_with_itself": 2, "bond_lengths_ang": {"H": [1.09, 1.1], "C": [1.5, 1.53]}, "height_over_the_clean_face's_outermost_heavy_atom_ang": 4.1, "binding_energy_eV": {"r²SCAN": 290.48, "HSE06": 290.5, "PBEsol": 290.46}, "shifts": [{"from": "free Ru(EtCp)2's C bonded to 2 H and 2 C", "eV": {"r²SCAN": 0.04, "HSE06": 0.04, "PBEsol": -0.01}, "initial-state_part_in_r²SCAN_eV": 0.83, "final-state_part_in_r²SCAN_eV": -0.79}], "in_r²SCAN": {"bader_charge_without_and_with_the_hole_e": [0.06, -1.08], "species'_gain_of_bader_electrons_with_the_hole": 0.07, "correction_for_the_hole's_images_already_included_eV": 2.98}}, {"line": "Zr 3d5/2", "atom": "Zr7", "which_is": "surface Zr bonded to 6 O, and to C of the species", "atoms_like_it_with_itself": 1, "bond_lengths_ang": {"O": [2.08, 2.11, 2.13, 2.14, 2.15, 2.17], "species C": [2.8]}, "height_over_the_clean_face's_outermost_heavy_atom_ang": -1.4, "binding_energy_eV": {"r²SCAN": 186.73, "HSE06": 186.82, "PBEsol": 186.41}, "shifts": [{"from": "the substrate's own line", "eV": {"r²SCAN": 0.0, "HSE06": 0.05, "PBEsol": -0.02}, "initial-state_part_in_r²SCAN_eV": 0.07, "final-state_part_in_r²SCAN_eV": -0.07}], "in_r²SCAN": {"bader_charge_without_and_with_the_hole_e": [2.62, 2.63], "correction_for_the_hole's_images_already_included_eV": 2.5}}], "agreement_of_the_functionals": {"shifts_whose_sign_they_agree_on": 1, "shifts_whose_sign_they_disagree_on": 0, "other_shifts_within_0.1_eV_of_zero_in_one_or_more": 6, "their_mean_span": "0.06 eV, or 60% of the shifts' mean size"}, "clean_face's_top_atoms'_binding_energies_in_r²SCAN_eV": ["Zr bonded to 6 O, 1.4 Å deep: 186.75", "Zr bonded to 7 O, 1.4 Å deep: 186.50"], "structure": {"about": "In Å, with z along the outward normal. The atoms with lines are numbered, and the rest of the species and the slab's nearest atoms follow.", "cell_ang": [[11.97, 0.0, 0.0], [-4.981, 11.115, 0.0], [0.0, 0.0, 26.0]], "atoms": ["Ru1 0.00 0.00 0.00", "C2 -0.11 0.01 -2.14", "C3 0.01 0.32 2.16", "C4 -1.68 -0.86 1.07", "C5 -3.19 -1.75 -0.77", "C6 -2.54 -1.98 0.59", "Zr7 0.23 -0.29 -4.90", "C 1.87 0.50 -1.07", "C 1.70 -0.92 -1.04", "C 2.69 -1.90 -0.49", "C 3.50 -2.56 -1.61", "C 0.47 -1.23 -1.71", "C 0.75 1.09 -1.74", "H 2.70 1.04 -0.64", "H 3.36 -1.38 0.19", "H 2.17 -2.67 0.08", "H 2.84 -3.23 -2.18", "H 4.30 -3.19 -1.21", "H 3.95 -1.80 -2.26", "H 0.06 -2.21 -1.89", "H -1.09 0.12 -2.57", "H 0.57 2.14 -1.90", "C -1.91 0.55 0.89", "C -0.49 -0.98 1.87", "C -0.87 1.27 1.55", "H -2.72 0.99 0.32", "H -1.93 -2.89 0.55", "H -3.32 -2.17 1.34", "H -2.42 -1.61 -1.53", "H -3.84 -0.87 -0.78", "H -3.80 -2.61 -1.06", "H -0.06 -1.92 2.19", "H 0.89 0.55 2.74", "H -0.77 2.34 1.58", "O -1.75 -0.84 -4.57", "O 1.42 1.29 -5.64", "O 0.63 -2.31 -5.45", "O 2.18 -0.72 -4.17", "O -0.17 -0.38 -7.02", "O -0.96 1.52 -4.72", "O 1.49 -4.33 -3.96", "O -1.47 -3.37 -3.51", "Zr 2.70 -2.76 -4.67", "O 4.84 0.29 -3.51", "O 4.73 -2.20 -4.71", "O 2.16 3.11 -3.97", "O -0.82 3.99 -3.51", "O 3.95 -4.54 -4.42", "Zr -2.98 0.94 -4.72", "Zr -3.01 -2.51 -4.42", "O -4.17 -0.60 -3.95", "Zr 0.28 3.18 -4.96", "Zr 0.98 -2.23 -7.55", "Zr 1.14 1.24 -7.80", "Zr 3.32 1.18 -4.41", "O 2.27 -0.64 -7.71", "O -4.25 -4.41 -4.03", "Zr 5.94 -0.52 -4.96"]}, "run_times": ["the ground state of a slab in VASP, in PBEsol and then r²SCAN and then HSE06, with its answer to a field (141 atoms): 3,370 s on 16 vCPUs (AMD EPYC).", "a core hole of a slab in VASP, in PBEsol and then r²SCAN and then HSE06, 7 runs (141 atoms): 1,709 to 4,515 s each on 16 vCPUs (AMD EPYC, Intel Xeon)."]}